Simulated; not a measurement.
{"formula": "CaCoF6", "space_group": "R-3", "property": "band gap and magnetic moments under pressure", "method": {"name": "r²SCAN+U (U = 2.3 eV on Co), from cells of slightly less and more volume with the shape and atoms relaxed, at 0 K", "program": "dft", "known_error": "In our tests of r²SCAN on nine mostly stiff crystals without moments, the gap's dE/d ln V was on average 1.0 eV from the measured one and its dE/dP 7 meV per GPa, though a soft crystal's error per GPa can be many times that, and those tests say nothing of a magnet's slopes."}, "notes": ["The remaining notes are on the crystal's structure and ground state.", "In our tests on five chlorides and bromides, the gap in r²SCAN with a U was up to 1.5 eV too narrow. We have tested no fluoride, whose gap may be several eV too narrow.", "r²SCAN+U can choose the wrong magnetic order, or give one to a crystal that really has none."], "caution": "Some of these results are doubtful; see the notes after them.", "values": {"gap_slope_with_pressure_meV_per_GPa": -47.8, "gap_slope_with_log_volume_eV": 1.03, "least_direct_gap_slope_with_log_volume_eV": 0.79, "log_moment_slope_with_log_volume": 0.08, "hydrostatic_bulk_modulus_GPa": 21.7}, "structure": {"cell": {"a": 5.105, "c": 13.934}, "sites": [["Ca", "3a", 0, 0, 0], ["Co", "3b", 0, 0, 0.5], ["F", "18f", -0.0097, 0.2807, 0.5737]], "relaxed_in": "r²SCAN+U (U = 2.3 eV on Co)", "starting_structure": "a calculated one from the Materials Project"}, "ground_state": {"method": "r²SCAN+U", "program": "dft", "energy_above_hull_meV_per_atom": 0, "band_gap_eV": 2.08, "magnetic_order": "ferromagnetic", "kind_of_order_is_decided_in_this_method": false}, "notes_on_the_results": {"notes": ["With 2% less and more volume (steps of 0.02 in ln V), and the shape and atoms relaxed, in the same magnetic order, the pressure changes by +0.45 and −0.41 GPa, which is a bulk modulus of 21.7 GPa. Each 1% of volume changes a by 0.49% and c by 0.03%.", "The r²SCAN+U gap changes by −21 meV when squeezed and by +20 meV when stretched, so dE/d ln V is 1.03 eV and dE/dP is −47.8 meV per GPa.", "The least direct gap changes by −16 meV when squeezed and by +15 meV when stretched, so its dE/d ln V is 0.79 eV and its dE/dP is −36.5 meV per GPa.", "The integral of the spin density's size, which is 0.16 μB per atom, changes by −0.16% when squeezed and by +0.17% when stretched, so d ln m/d ln V is 0.08. The net moment doesn't change.", "A slope of under 1 eV in the volume is within the method's error, so even its sign is unsure.", "The remaining notes are on the crystal's structure and ground state.", "The magnetic order is undecided, since the lowest states are too close to rank with confidence.", "The gap depends on the order: in r²SCAN+U and on the same k-points, another state, with opposed spins and no net moment, has a gap that is 0.14 eV wider."]}, "run_times": {"this_property": ["r²SCAN+U relaxation in a fixed cell, 5 runs (8 atoms, 432 k-points, spin-polarised): from 8 s (1 step) to 17 s (4 steps) on 16 vCPUs (AMD EPYC), summing to 67 s.", "r²SCAN+U single point with band energies, 3 runs (8 atoms, 432 k-points, bands at 42 k-points, spin-polarised): 9 s each on 16 vCPUs (AMD EPYC), summing to 27 s.", "Together these used 25 vCPU-minutes."]}}